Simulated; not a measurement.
{"formula": "LaMnCoP2", "space_group": "I-4m2", "property": "plasma frequency and Fermi velocity", "method": {"name": "r²SCAN", "program": "The DFT code and BoltzTraP2 26.3.1", "known_error": "In our tests on 28 metals, its plasma frequencies missed the measured ones by 13% in the median and were mostly too high, most of all in the magnets Fe and FeSn, at 1.7 and 2.6 times the measured."}, "notes": ["BoltzTraP2 interpolated the bands from 538 irreducible k-points. The sums over the Fermi surface are at 300 K, without spin–orbit coupling, averaged over magnetic domains. The plasma frequency is Drude's, unscreened. All electrons are taken to have one mean free path λ, which isn't calculated. Correlations that make electrons heavier are left out.", "These are the figures of the magnetic order that is given, and can change much with that order.", "The remaining notes are on the crystal's structure and ground state.", "r²SCAN puts the magnetic metals Cr, Fe and Co too low in energy beside many of their compounds, so one that has been made can seem unstable, most of all where that element is among its competing phases.", "r²SCAN can give a metal moments that are too large, or that the real one lacks, and can choose the wrong order."], "caution": "The crystal's structure or ground state is in some doubt; see the notes after the results.", "values": {"plasma_frequency_eV": 1.85, "rms_fermi_velocity_1e5_m_per_s": 2.05, "resistivity_times_mean_free_path_1e-16_ohm_m2": 32.8, "lowest_plasma_frequency_eV": 1.6, "highest_plasma_frequency_eV": 2.28, "resistivity_times_mean_free_path_along_best_axis_1e-16_ohm_m2": 22.9, "resistivity_times_mean_free_path_along_worst_axis_1e-16_ohm_m2": 41.8}, "structure": {"cell": {"a": 3.826, "c": 11.583}, "sites": [["La", "2a", 0, 0, 0], ["Mn", "2c", 0, 0.5, 0.25], ["Co", "2d", 0, 0.5, 0.75], ["P", "4e", 0, 0, 0.3588]], "relaxed_in": "r²SCAN", "starting_structure": "a calculated one from the Open Quantum Materials Database"}, "ground_state": {"method": "r²SCAN", "program": "dft", "energy_above_hull_meV_per_atom": 133, "magnetic_order": "antiferromagnetic"}, "notes_on_the_results": {"notes": ["The plasma frequency is 1.60 eV in the ab plane and 2.28 along c, with a root mean square of 1.85. On their own k-mesh, these sums have 0.53 states per eV and atom at the Fermi level.", "The resistivity times λ is 41.8 × 10⁻¹⁶ Ω m² in the ab plane and 22.9 along c, with a harmonic mean of 32.8.", "The remaining notes are on the crystal's structure and ground state.", "In its magnetic order, a distortion strains the crystal by up to 0.6%, which is averaged out in the structure that is given."]}, "run_times": {"this_property": ["r²SCAN single point with band energies, 5 runs (10 atoms, 640 k-points, spin-polarised): from 24 s (bands at 83 k-points) to 62 s (bands at 538 k-points) on 16 vCPUs, summing to 3.6 min.", "BoltzTraP2, band interpolation and Boltzmann transport, 3 runs (10 atoms): from 5 s (8 bands, 83 irreducible k-points) to 7 s (10 bands, 538 irreducible k-points) on 4 vCPUs (AMD EPYC), summing to 18 s.", "Together these used 60 vCPU-minutes."]}}